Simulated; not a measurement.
{"formula": "KSrBr3", "space_group": "R-3", "property": "orbital make-up of the electronic states", "method": {"name": "r²SCAN+rVV10, with Löwdin's projections of the states", "program": "our DFT code", "known_error": "In our tests on 61 crystals, our DFT code and VASP agreed within 0.05 eV on a centre and 1 point on a share nine times in ten, but another choice of orbitals often changes a share by 10 to 60% of itself, and typically moves a centre by 0.1 eV, or by 0.3 for an early metal's d and 0.7 for a metal's p."}, "notes": ["Our DFT code projects the states on free atoms' orbitals, made orthogonal by Löwdin's method, and our own script averages over energy, so counts and shares are approximate.", "A shell's centre is the mean energy of the middle 80% of its filled states, over all its element's atoms, and its marks are the means around their 10% and 90% points. Its count includes its share of the bonds, so a formally empty shell has one too.", "Energies are from the valence-band top, and states are counted down to −17 eV. A shell may have gaps between its marks, so its centre is a mean and needn't be a level. Weight in a distant band can pull a mark far out, and the centre too.", "The shares of the highest filled and the lowest empty state are means over any states that are degenerate with them. Those within 0.3 eV can differ, since a flatter band nearby can outweigh that state.", "The empty d shell of Sr is projected on for the shares, and not for the counts.", "The d shell of Sr is wide enough to take in part of the neighbours' states, so its weight in the filled states can be too high.", "These states are calculated without spin–orbit coupling, which would split Br 4p.", "The remaining notes are on the crystal's structure and ground state.", "The gap of a halide in r²SCAN+rVV10 is typically 25 to 35% too narrow, by our tests."], "caution": "Some of these results are doubtful; see the notes after them.", "structure": {"cell": {"a": 7.912, "c": 21.124}, "sites": [["K", "6c", 0, 0, 0.1412], ["Sr", "6c", 0, 0, 0.3447], ["Br", "18f", 0.0219, 0.3834, 0.9186]], "relaxed_in": "r²SCAN+rVV10", "starting_structure": "a calculated one, made by putting other elements into a structure from the Materials Project or the Crystallography Open Database and relaxing it with the learned potential PET-OMat"}, "values": {"filled_shells": {"K 3p": {"electrons_per_atom": 6.0, "centre_eV": -11.41, "lower_mark_eV": -11.6, "upper_mark_eV": -11.4}, "Br 4p": {"electrons_per_atom": 5.8, "centre_eV": -0.67, "lower_mark_eV": -1.4, "upper_mark_eV": -0.2}}, "shares_within_0.3_eV_of_the_valence_band_top_percent": {"Br 4p": 98, "Sr 4d": 1, "the rest": 1}, "shares_within_0.3_eV_of_the_conduction_band_bottom_percent": {"Br 4p": 2, "the rest": 98}, "shares_of_the_highest_filled_state_percent": {"Br 4p": 99, "the rest": 1}, "shares_of_the_lowest_empty_state_percent": {"the rest": 100}}, "ground_state": {"method": "r²SCAN+rVV10", "program": "our DFT code", "energy_above_hull_meV_per_atom": 47, "magnetic_order": "none"}, "notes_on_the_results": {"notes": ["The highest energy at which K 3p holds most of the states is −11.34 eV, and the next band begins 9.70 eV above that.", "The rest of the states lies in shells that aren't named, such as most elements' outer s, or in no orbital, as between the atoms. At the conduction-band bottom it is so large that the named shells are a poor description. Most metals' empty p shells aren't projected on, so their neighbours' counts and shares take in part of that weight.", "The remaining notes are on the crystal's structure and ground state.", "Another structure of this formula, one built by analogy with a form of KCaBr₃, in space group Cmcm, lies 24 meV per atom below the crystal."]}, "run_times": {"this_property": ["Our DFT code, r²SCAN+rVV10 single point with density of states, 2 runs (10 atoms, 4×4×4 k-mesh, 9×9×9 k-mesh for the density of states): 28 to 45 s each on 16 vCPUs (Intel Xeon).", "Of these, the runs added for the analysis of the shells (methods run: r²SCAN+rVV10) used 7.5 vCPU-minutes.", "Of these, the runs added for the analysis of the band edges (methods run: r²SCAN+rVV10) used 12 vCPU-minutes.", "A calculation may also rest on runs that weren't added for it."]}}